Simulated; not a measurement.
{"formula": "PbCdZnF6", "space_group": "P-31c", "property": "relaxed structure and formation energy", "method": {"name": "r²SCAN", "program": "dft", "known_error": "On oxides and halides in our tests, it missed measured formation enthalpies by 0.07 eV per atom and volumes by 1% on average. Its competing phases and elements may have used any of our builds. Put on one zero, their energies agreed within 0.13 meV per atom in nine of ten, but about one magnetic run in fifty ended in another state."}, "notes": ["A learned potential took the relaxation's first steps, and DFT finished it. No distortion of lower symmetry was looked for, except any that an order of spins or orbitals brings, so the crystal may be unstable against one.", "The values with spin–orbit coupling rest on a further run, with no atom moved. All the others leave it out. In our tests on four compounds of Pb, formation energies lay 0.12 eV per atom below measured enthalpies on average without the coupling, and 0.03 below with it.", "The hull is built from a list of measured and predicted phases of these elements, in the same method. Most of those were relaxed by a learned potential and then loosely by DFT, which in a few left the potential's cell as it was.", "Without spin–orbit coupling, which lowers free atoms of Tl, Pb, Bi and Po, the cohesive energy is too high.", "The formation energy is relative to fcc Pb, hcp Cd, hcp Zn and F₂ molecules.", "Our list of phases has no other structure of this formula, so none was compared.", "Without spin–orbit coupling, the gap in r²SCAN of a halide of Tl or Pb is typically about 10% too narrow.", "With spin–orbit coupling a gap in r²SCAN is usually too narrow, so it needn't be nearer the real one than the gap without."], "structure": {"cell": {"a": 5.618, "c": 10.244}, "sites": [["Pb", "2b", 0, 0, 0], ["Cd", "2c", "1/3", "2/3", 0.25], ["Zn", "2d", "2/3", "1/3", 0.25], ["F", "12i", 0.0263, 0.371, 0.6399]], "relaxed_in": "r²SCAN", "before_relaxation": {"source": "a calculated one from the Alexandria database", "space_group": "P-31c", "cell": {"a": 5.715, "c": 10.364}, "sites": [["Pb", "2b", 0, 0, 0], ["Cd", "2c", "1/3", "2/3", 0.25], ["Zn", "2d", "2/3", "1/3", 0.25], ["F", "12i", 0.0255, 0.3688, 0.6396]]}}, "values": {"formation_energy_eV_per_atom": -2.51, "energy_above_hull_meV_per_atom": 42, "cohesive_energy_eV_per_atom": 3.69, "band_gap_eV": 4.1, "gap_is_direct": false, "least_direct_gap_eV": 4.68, "density_g_per_cm3": 5.92, "volume_Å3_per_atom": 15.56, "magnetic_order": "none", "formation_energy_with_spin_orbit_eV_per_atom": -2.466, "band_gap_with_spin_orbit_eV": 3.89, "least_direct_gap_with_spin_orbit_eV": 4.47, "dimensions_of_bonding": 3, "is_polar": false, "nearest_neighbours_Å": {"Zn–F": 2.03, "Cd–F": 2.23, "Pb–F": 2.47}, "neighbours": {"Pb": "6 F at 2.47 Å [PbF₆ octahedron]", "Cd": "6 F at 2.23 Å [CdF₆ octahedron, angles 77 to 97°]", "Zn": "6 F at 2.03 Å [ZnF₆ octahedron, angles 86 to 92°]", "F": "1 Zn at 2.03 Å, 1 Cd at 2.23 Å and 1 Pb at 2.47 Å"}, "shortest_distances_of_other_pairs_Å": {"Cd–Zn": 3.24}, "lowest_mixture_of_other_formulas": [{"formula": "Pb2ZnF6", "space_group": "P4_2/ncm", "share_of_atoms": 0.5, "formation_energy_eV_per_atom": -2.576, "structure_is_from": "the Materials Project"}, {"formula": "CdF2", "space_group": "Fm-3m", "share_of_atoms": 0.333, "formation_energy_eV_per_atom": -2.495, "structure_is_from": "the Materials Project"}, {"formula": "ZnF2", "space_group": "P4_2/mnm", "share_of_atoms": 0.167, "formation_energy_eV_per_atom": -2.591, "structure_is_from": "the Materials Project"}], "energy_above_that_mixture_meV_per_atom": 42}, "notes_on_the_results": {"notes": ["Through its 6 F, Pb shares corners with 6 Cd and 6 Zn. Through its 6 F, Cd shares edges with 3 Zn, and corners with 6 Pb. Through its 6 F, Zn shares edges with 3 Cd, and corners with 6 Pb.", "No moments survive from a start with parallel spins.", "The band gap is indirect, from a point near k = (0.34, 0.32, 0.49) to Γ. The least direct gap lies at a point near k = (0.06, 0.01, 0). Here k is in the reciprocal axes of the conventional cell."]}, "run_times": {"relaxation_and_ground_state": ["The learned potential PET-MAD, first guess at the structure, which DFT may not use (18 atoms): 14 s on 4 vCPUs (AMD EPYC).", "r²SCAN single point, 3 runs (18 atoms): from 14 s (32 k-points) to 30 s (196 k-points) on 4 vCPUs (Intel Xeon), summing to 66 s.", "r²SCAN relaxation (18 atoms, 48 k-points, 7 steps): 37 s on 4 vCPUs (Intel Xeon).", "r²SCAN single point with band energies, 2 runs (18 atoms, 48 k-points): 19 s (bands at 15 k-points) and 28 s (bands at 36 k-points) on 4 vCPUs (Intel Xeon).", "r²SCAN single point with band energies (18 atoms, 48 k-points, bands at 42 k-points): 8 s on 16 vCPUs (Intel Xeon).", "r²SCAN+SOC single point with band energies, 2 runs (18 atoms, 32 k-points): 13 s (bands at 11 k-points) and 14 s (with a search for the band edges over many further k-points) on 16 vCPUs (Intel Xeon).", "Together these used 20 vCPU-minutes."]}}